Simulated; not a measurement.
{"formula": "Cu2GaAlSe2S2", "space_group": "C2", "property": "surface energy and band edges", "of": {"face": "(1 1 -1)", "terminations": ["S, with Ga at 0.58 Å beneath it as cut", "Cu, with Se at 0.56 Å beneath it as cut"]}, "method": {"name": "r²SCAN on a slab, with HSE06 for the band edges that are marked so", "program": "dft", "known_error": "In our tests on ten faces, ionisation energies were on average 0.4 eV off in HSE06 and 0.8 in r²SCAN, and up to 1.1 and 1.7 too low (MgO), and seven faces' affinities 0.3 and 0.4 eV off on average, and up to 0.9 and 1.2; the surface energy is untested."}, "notes": ["The cut breaks 6.1 Cu–S (2.29 Å), 3.0 Cu–Se (2.43 Å) and 3.0 Ga–Se (2.40 Å) bonds per nm², for the two new faces together.", "The slab's two sides differ, so its energy and stress are their means, and any pair of numbers is in the order of the terminations.", "The slab is bare and stoichiometric. A learned potential (PET-OMat) chose its cut and starting positions, from which r²SCAN relaxed it, with its middle held. A reconstruction may have been missed.", "The remaining notes are on the crystal's structure and ground state.", "r²SCAN puts Cu's and Ag's filled d levels too high, so such a compound's gap is typically 0.6 to 1.1 eV too narrow, and can close."], "caution": "Some of these results are doubtful; see the notes after them.", "structure": {"cell": {"a": 7.705, "b": 10.788, "c": 5.462, "beta": 135.1}, "sites": [["Cu", "2a", 0, 0, 0], ["Cu", "2b", 0, 0.2795, 0.5], ["Ga", "2a", 0, 0.5131, 0], ["Al", "2b", 0, 0.7711, 0.5], ["Se", "4c", 0.2442, 0.1417, 0.9971], ["S", "4c", 0.249, 0.8897, 0.5072]], "relaxed_in": "r²SCAN", "starting_structure": "a calculated one from the Materials Project", "slab": {"atoms": 40, "thickness_A": 24.4, "surface_cell": {"a": 5.44, "b": 6.63, "gamma": 114.2}}}, "values": {"mean_surface_energy_J_per_m2": 0.48, "ionisation_energy_eV": [5.43, 5.28], "electron_affinity_eV": [4.09, 3.94], "ionisation_energy_hse06_eV": [6.04, 5.93], "electron_affinity_hse06_eV": [3.87, 3.75], "mean_tensile_surface_stress_averaged_over_directions_N_per_m": 0.2, "outer_atoms_move_out_from_slab_middle_A": [{"S": -0.1}, {"Cu": -0.87}]}, "ground_state": {"method": "r²SCAN", "program": "dft", "energy_above_hull_meV_per_atom": 30, "magnetic_order": "none"}, "notes_on_the_results": {"notes": ["Relaxing moves Cu atoms by up to 1.1 Å, so the values are of a face that has rearranged, and may no longer end as it was cut.", "Another cut of this face gives 0.52 J/m², as the mean of its two sides."]}, "run_times": {"this_property": ["The learned potential PET-OMat, first guess at the structure, which DFT may not use (8 atoms): 7 s on 4 vCPUs (AMD EPYC).", "The learned potential PET-OMat, screening and relaxations of candidate slabs, 3 runs (at most 128 atoms): from 21 s (1 face) to 3.7 min (14 faces) on 16 vCPUs (AMD EPYC), summing to 4.8 min.", "r²SCAN single point, 11 runs (16 k-points, cell with vacuum): from 16 s (24 atoms) to 39 s (40 atoms) on 16 vCPUs (AMD EPYC), summing to 5.2 min.", "r²SCAN single point, 5 runs (24 atoms, cell with vacuum): from 21 s to 28 s (both of those: 6 k-points) on 4 vCPUs (AMD EPYC), summing to 1.9 min.", "r²SCAN single point, 7 runs: from 9 s (8 atoms, 112 k-points) to 56 s (24 atoms, 16 k-points, cell with vacuum) on 4 vCPUs, summing to 3.9 min.", "r²SCAN relaxation in a fixed cell, 4 runs (24 atoms, 9 k-points, cell with vacuum): from 49 s (5 steps) to 80 s (7 steps) on 4 vCPUs, summing to 4.3 min.", "r²SCAN relaxation in a fixed cell, 6 runs (9 k-points, cell with vacuum): from 21 s (24 atoms, 5 steps) to 43 s (40 atoms, 5 steps) on 16 vCPUs (AMD EPYC), summing to 3.4 min.", "r²SCAN single point with band energies, 5 runs (40 atoms, 16 k-points, cell with vacuum): from 53 s to 68 s (both of those: bands at 29 k-points) on 16 vCPUs (AMD EPYC), summing to 5.2 min.", "r²SCAN single point with band energies, 2 runs (8 atoms, bands at 1 k-point): 11 s (48 k-points) and 18 s (112 k-points) on 4 vCPUs (AMD EPYC).", "HSE06 single point with band energies (8 atoms, 112 k-points, bands at 3 k-points): 43 s on 16 vCPUs (Intel Xeon).", "HSE06 single point, 5 runs (24 atoms, cell with vacuum): from 35 s (4 k-points) to 52 s (6 k-points) on 16 vCPUs (AMD EPYC), summing to 3.5 min.", "Together these used 6.8 vCPU-hours.", "These runs were for 5 cuts of its faces together."]}}